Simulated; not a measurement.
{"formula": "C5H11Cl2O3V", "space_group": "P-1", "property": "effective masses", "method": {"name": "r²SCAN+rVV10 without spin–orbit coupling or phonons, as the bare bands' conductivity masses, averaged over each edge's carriers at 300 K", "program": "The DFT code and BoltzTraP2 26.3.1"}, "notes": ["A carrier's mass is the harmonic mean over directions.", "The distance to the next band is the least at one k-point, among the states within 0.1 eV of the edge.", "A density-of-states mass gives the effective density of states at 300 K, and can lie under the conductivity mass where a band isn't parabolic.", "Values are capped at 50 mₑ. A heavier mass is only rough, and the interpolation's noise can make it far too light.", "Coordinates of k are in the reciprocal axes of the conventional cell.", "The remaining notes are on the crystal's structure and ground state.", "In a crystal of molecules, the gap in r²SCAN+rVV10 was typically 35 to 45% narrower than by G₀W₀ in our tests."], "caution": "The crystal's structure or ground state is in some doubt; see the notes after the results.", "values": {"electron_mass_mₑ": "over 50", "electron_masses_by_direction_mₑ": {"at 6° from c": 32, "at 14° from [1−10]": "over 50", "at 15° from [110]": "over 50"}, "electron_density_of_states_mass_mₑ": 22, "effective_density_of_conduction_states_at_300_K_per_cm3": 2.5e+21, "conduction_bottom_at": "near k = (0.29, 0.23, −0.01)", "distance_to_the_next_conduction_band_eV": 0.11, "hole_mass_mₑ": 17, "hole_masses_by_direction_mₑ": {"at 18° from [11−1]": 12, "at 4° from [1−11]": 15, "at 16° from [011]": 39}, "hole_density_of_states_mass_mₑ": 12, "effective_density_of_valence_states_at_300_K_per_cm3": 1e+21, "valence_top_at": "near k = (0.47, 0.25, 0.15)", "distance_to_the_next_valence_band_eV": 0.09}, "structure": {"cell": {"a": 6.989, "b": 7.36, "c": 9.348, "alpha": 71.86, "beta": 81.4, "gamma": 76.87}, "sites": [["V", "2i", 0.1842, 0.0282, 0.3261], ["H", "2i", 0.0442, 0.6022, 0.1959], ["H", "2i", 0.1071, 0.571, 0.3814], ["H", "2i", 0.196, 0.9177, -0.001], ["H", "2i", 0.2455, 0.2656, 0.6002], ["H", "2i", 0.2648, 0.191, 0.7997], ["H", "2i", 0.303, 0.6849, 0.9771], ["H", "2i", 0.2996, 0.0135, 0.6996], ["H", "2i", 0.3899, 0.4522, 0.8074], ["H", "2i", 0.4573, 0.8414, 0.9867], ["H", "2i", 0.4297, 0.4064, 0.2085], ["H", "2i", 0.4703, 0.469, 0.3677], ["C", "2i", 0.1049, 0.6674, 0.2651], ["C", "2i", 0.2188, 0.1554, 0.7068], ["C", "2i", 0.3172, 0.7942, 0.0294], ["C", "2i", 0.3098, 0.7042, 0.1998], ["C", "2i", 0.4651, 0.5209, 0.2453], ["O", "2i", 0.0134, 0.1469, 0.7353], ["O", "2i", 0.3312, 0.117, 0.3835], ["O", "2i", 0.35, 0.8447, 0.2644], ["Cl", "2i", 0.1244, 0.2551, 0.1045], ["Cl", "2i", 0.1245, 0.8016, 0.5764]], "relaxed_in": "r²SCAN+rVV10", "starting_structure": "a measured one from the Crystallography Open Database"}, "ground_state": {"method": "r²SCAN+rVV10", "program": "dft", "energy_above_hull_meV_per_atom": 144, "magnetic_order": "none"}, "notes_on_the_results": {"notes": ["The conduction band comes within 0.02 eV of its bottom at a point near k = (0.47, 0.25, 0.15) too.", "Electrons, whose edge lies at a point near k = (0.29, 0.23, −0.01): 31.6 mₑ at 6° from c, 410 at 14° from [1−10] and 690 at 15° from [110], with a harmonic mean of 84. Their band comes within 0.02 eV of that edge at a point near k = (0.47, 0.25, 0.15), where the gap counts as direct. Their density-of-states mass, with all bands and valleys, is 21.7 mₑ. At the edge's own wavevector, the next band lies 0.20 eV higher. Among the states within 0.1 eV of the edge, that vertical distance falls to about 0.11 eV.", "The remaining notes are on the crystal's structure and ground state.", "The crystal's relaxation moved far from the starting structure.", "Its volume ends 6% smaller and its cell's c ends 9% shorter than in the measured structure from which it began. The calculation leaves out thermal and zero-point expansion."], "on_the_method": {"known_error": "We have no test on crystals of molecules or on bands as narrow as its electrons' and holes', whose masses depend strongly on the functional, and whose real carriers often hop as small polarons."}}, "run_times": {"this_property": ["r²SCAN+rVV10 single point with band energies, 5 runs (44 atoms, 24 k-points): from 10 s (bands at 2 k-points) to 47 s (bands at 320 k-points) on 16 vCPUs, summing to 1.7 min.", "BoltzTraP2, band interpolation and Boltzmann transport (44 atoms, 6 bands, 244 irreducible k-points): 3 s on 4 vCPUs (Intel Xeon).", "Together these used 28 vCPU-minutes."]}}